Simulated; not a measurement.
{"formula": "Ce2Ir7", "space_group": "R-3m", "property": "a calculation that gave no result", "of": {"calculation": "magnetocrystalline anisotropy", "settings": {"functional": "r2SCAN", "self-consistent": false}}, "method": {"name": "magnetocrystalline anisotropy, for the crystal as relaxed in r²SCAN", "program": "dft"}, "notes": ["The remaining notes are on the crystal's structure and ground state.", "r²SCAN leaves the 4f electron of trivalent Ce at the Fermi level, which can make an insulator a metal. A partly filled 4f shell has several states in r²SCAN, and a calculation can end in one that is up to 0.1 eV per atom above the lowest."], "caution": "The crystal's structure or ground state is in some doubt; see the notes after the results.", "structure": {"cell": {"a": 5.282, "c": 39.457}, "sites": [["Ce", "6c", 0, 0, 0.3535], ["Ce", "6c", 0, 0, 0.4503], ["Ir", "3a", 0, 0, 0], ["Ir", "6c", 0, 0, 0.1111], ["Ir", "6c", 0, 0, 0.2221], ["Ir", "9d", 0.5, 0, 0.5], ["Ir", "18h", 0.166, 0.834, 0.7233]], "relaxed_in": "r²SCAN", "starting_structure": "a calculated one from the Materials Project"}, "ground_state": {"method": "r²SCAN", "program": "dft", "energy_above_hull_meV_per_atom": 9, "magnetic_order": "ferromagnetic", "kind_of_order_is_decided_in_this_method": false}, "notes_on_the_results": {"notes": ["The anisotropy is not settled, since the spins' response to spin–orbit coupling could not be solved.", "The remaining notes are on the crystal's structure and ground state.", "The magnetic order is undecided, since the lowest states are too close to rank with confidence. DFT often gives a metal weak moments that the real one lacks, so this one's may not be real."]}, "run_times": {"this_calculation": ["r²SCAN single point with force-theorem magnetic anisotropy, stopped by an error (18 atoms, 121 k-points, spin-polarised): 92 s on 16 vCPUs (AMD EPYC)."]}}